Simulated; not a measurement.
{"material": "amorphous Al₇₉Hf₂₁ oxynitride with 46% N", "nominal_atomic_percent": {"Al": 34.28, "Hf": 9.11, "N": 26.04, "O": 30.57}, "how_its_cells_were_made": "The learned potential PET-MAD-S 1.6 cooled 6 melts of about 98 atoms (starting temperature 3800 to 4500 K) at 84 to 99 K/ps, with its pressure corrected to DFT's, to 45% of their starting temperature, and then to 300 K in a few ps. VASP, in r²SCAN+rVV10 without spin, then relaxed each glass's atoms and volume at 0 K. Springs kept the hot anions from pairing. So fast a quench leaves more disorder than a real glass has, and the composition may really crystallise or unmix.", "cell": "Number 2 of 6. One cell's values scatter about the glass's.", "atoms_in_the_cell": {"Al": 33, "Hf": 9, "N": 25, "O": 30}, "structure": {"method": "A learned potential's quench, last relaxed in r²SCAN+rVV10 by our DFT code.", "cubic_cell_side_angstrom": 10.332, "positions_angstrom": {"Al": [[9.23, 6.14, 6.99], [7.94, 3.28, 7.82], [8.59, 6.11, 9.64], [7.67, 10.19, 1.38], [3.5, 8.87, 0.46], [6.87, 4.87, 4.83], [3.33, 3.1, 1.13], [2.08, 5.18, 2.98], [8.51, 0.93, 6.04], [7.62, 5.78, 2.0], [9.46, 6.31, 4.24], [6.8, 7.84, 3.48], [2.98, 3.87, 5.35], [1.1, 0.55, 6.68], [6.45, 5.92, 7.74], [5.28, 5.73, 0.13], [0.86, 8.41, 8.72], [5.05, 4.49, 2.93], [8.58, 9.1, 8.7], [1.65, 5.29, 7.9], [7.58, 2.44, 3.11], [6.32, 8.13, 0.38], [6.69, 2.98, 0.63], [3.48, 0.84, 9.42], [10.01, 0.78, 3.51], [6.64, 8.92, 6.74], [2.35, 8.05, 2.96], [6.23, 1.11, 8.12], [9.85, 8.32, 2.3], [0.26, 8.78, 5.45], [1.12, 2.6, 9.41], [3.91, 6.97, 8.55], [5.76, 1.94, 5.16]], "Hf": [[1.27, 6.32, 0.38], [4.69, 3.63, 7.56], [2.66, 1.43, 3.99], [9.98, 3.69, 1.84], [4.66, 6.52, 5.1], [0.64, 0.07, 0.67], [4.11, 9.34, 5.73], [5.06, 0.28, 2.23], [10.09, 3.68, 5.14]], "N": [[6.74, 1.44, 1.72], [10.07, 0.23, 5.31], [8.53, 5.11, 5.3], [2.53, 6.59, 1.92], [6.35, 8.98, 2.09], [9.39, 2.51, 3.49], [7.85, 3.93, 1.8], [4.95, 5.37, 8.72], [3.59, 4.94, 4.02], [0.68, 8.27, 0.85], [1.61, 2.84, 4.87], [9.33, 10.09, 2.08], [6.15, 5.97, 3.39], [7.78, 10.24, 7.41], [8.52, 7.19, 2.92], [4.63, 1.95, 8.65], [5.73, 5.17, 6.21], [4.97, 4.1, 1.08], [4.62, 7.58, 10.19], [8.07, 5.07, 8.16], [7.04, 6.41, 0.37], [2.07, 6.87, 8.82], [6.01, 8.3, 5.09], [9.51, 7.4, 8.59], [0.32, 5.09, 3.52]], "O": [[1.87, 3.97, 1.66], [1.28, 0.83, 2.71], [0.37, 5.13, 6.75], [1.06, 9.08, 7.04], [4.75, 0.53, 4.32], [4.57, 0.02, 0.27], [1.4, 1.62, 8.0], [2.52, 0.24, 5.64], [2.95, 4.57, 6.95], [5.25, 10.08, 7.19], [3.86, 2.08, 2.47], [9.73, 5.46, 0.6], [3.23, 9.37, 2.16], [10.09, 9.94, 9.26], [7.34, 1.23, 4.69], [0.72, 8.36, 3.72], [6.85, 7.62, 7.86], [2.37, 9.67, 9.61], [6.48, 2.5, 6.85], [3.24, 7.95, 4.49], [4.07, 7.57, 6.88], [6.18, 3.35, 3.98], [9.1, 2.52, 6.71], [9.57, 7.41, 5.68], [7.25, 2.45, 9.28], [1.37, 4.31, 9.32], [10.27, 2.2, 0.37], [2.48, 1.91, 0.09], [7.49, 9.36, 10.11], [4.21, 2.64, 5.67]]}}, "density": {"method": "The volume that VASP's r²SCAN+rVV10 gave after the learned potential's quench.", "known_error": "It was 4% from the measured density (root mean square) in 45 oxide glasses and dense films.", "g_per_cm3": 5.01}, "thermal_conductivity": {"method": "Calculated by the harmonic theory of Allen and Feldman, in r²SCAN+rVV10 without spin, by our plane-wave PAW DFT code. That relaxed the cell's atoms again at its volume, to 0.003 eV/Å, and found its force constants by perturbation theory, at 500 eV and Γ. They were interpolated to 4×4×4 wavevectors, with the long-ranged forces of the Born charges. A mode's diffusivity sums its couplings to the others by the heat flux, and we gave that sum's delta function a Gaussian's standard deviation of 1.5 meV, which is four spacings of the lower half of the modes. The modes have Bose–Einstein statistics, and the structure is frozen at every temperature. Anharmonicity, the long free paths of sound waves, any electrons' heat and a film's interfaces are left out.", "known_error": "It usually reads low, and it failed its check on films. For about 55 bulk oxide glasses at room temperature, it gave a median 0.8 of the measured value, and 0.65 to 1.1 for eight in ten. About a quarter of those were measured as diffusivities, which we multiplied by our own heat capacities. For 19 oxide and nitride films the median was 0.8 too, but that range was 0.5 to 1.6, and it predicted the changes between one laboratory's films no better than assuming none. In–Zn and In–Ga–Zn oxides read 0.45 to 0.75, and no oxide of Hf or Zr could be checked. Other temperatures are nearly unchecked, and the cold values can be much lower still, as Si₃N₄'s was at 100 K.", "at_300_k_w_per_m_k": 1.05, "along_x_y_and_z_at_300_k_w_per_m_k": [0.948, 1.1, 1.1], "by_temperature_w_per_m_k": {"100 K": 0.385, "150 K": 0.618, "200 K": 0.804, "250 K": 0.945, "300 K": 1.05, "400 K": 1.18, "500 K": 1.26, "600 K": 1.31}}, "dielectric_response": {"method": "Perturbation theory in r²SCAN+rVV10 by our DFT code, on a shifted 2×2×2 mesh, with the ions' part from the harmonic modes at Γ. One soft mode can dominate that part in a cell.", "known_error": "These weren't themselves checked against measurements. In 356 oxide cells both constants were a median 2% above those of a method in VASP, whose static constant erred by about 25% against measured oxides. That one was 1.6 to 1.8 times too high for five of nine films with much La or Zr, and only 0.4 to 0.6 of the four highest measured constants, those of Nb₂O₅, SrTa₂O₆, LaLuO₃ and a bismuth borate.", "electronic_dielectric_constant": 4.08, "static_dielectric_constant": 13.4, "mean_born_charges_e": {"Al": 2.72, "Hf": 4.66, "N": -2.59, "O": -2.24}}, "run_times": ["r²SCAN+rVV10 relaxation, perturbation theory with a field and Allen–Feldman sums in our DFT code (97 atoms): 393 s on 16 vCPUs (AMD EPYC)."]}